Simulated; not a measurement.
{"formula": "C14H20Co3N22O10", "space_group": "P-1", "property": "electric field gradients and quadrupole couplings", "method": {"name": "r²SCAN+rVV10", "program": "dft", "known_error": "In our tests on 74 crystals, none a known magnet or with a U, 83 quadrupole couplings lay typically 10% from the measured ones, but small ones can be far off, and in four salts with nearly degenerate d orbitals Fe's Mössbauer splittings were mostly 1.6 to 3 times too large."}, "notes": ["The gradients are for atoms at rest. Vzz is the tensor's principal value of largest size. A coupling is the size of eQVzz/h, for the isotope's tabulated quadrupole moment Q (Stone, IAEA, INDC(NDS)-0833, 2021). A site's number counts its element's sites in the structure's order.", "The gradients are those of the magnetic state, whose order, uneven filling of the orbitals or slight distortion can give a site a gradient or an asymmetry that the structure's symmetry forbids. Where it makes a site's atoms differ, the largest is given. An NQR line leaves out the hyperfine field of that order, which would split it.", "Our tests had no ²H, and no ¹⁴N in a molecule. Where water or a CH₃, NH₃ or NH₄ group turns, a measured coupling is an average, and can be far smaller.", "The remaining notes are on the crystal's structure and ground state.", "r²SCAN makes azides too stable beside N₂. So an azide can seem stable though the real one would release energy by giving off N₂.", "Without a U, the gap in r²SCAN+rVV10 of a compound with moments on an open d shell can be several times too narrow.", "r²SCAN+rVV10 can choose the wrong magnetic order, or give one to a crystal that really has none."], "caution": "Some of these results are doubtful; see the notes after them.", "structure": {"cell": {"a": 8.593, "b": 8.887, "c": 11.675, "alpha": 103.5, "beta": 99.23, "gamma": 116.98}, "sites": [["Co", "1a", 0, 0, 0], ["Co", "2i", 0.1167, 0.8846, 0.2449], ["C", "2i", 0.0474, 0.8763, 0.7516], ["C", "2i", 0.0615, 0.7243, 0.6695], ["C", "2i", 0.1224, 0.8127, 0.4854], ["C", "2i", 0.2354, 0.4893, 0.9415], ["C", "2i", 0.4218, 0.8124, 0.221], ["C", "2i", 0.4306, 0.2697, 0.4288], ["C", "2i", 0.4938, 0.7166, 0.1373], ["O", "2i", -0.0025, 0.0332, 0.2985], ["O", "2i", 0.0829, 0.8919, 0.8635], ["O", "2i", 0.2513, 0.7429, 0.1984], ["O", "2i", 0.3562, 0.08, 0.3957], ["O", "2i", 0.4548, 0.0431, 0.6962], ["N", "2i", 0.0208, 0.7074, 0.5404], ["N", "2i", 0.0247, 0.7525, 0.3684], ["N", "2i", 0.119, 0.3145, 0.9056], ["N", "2i", 0.14, 0.3902, 0.6465], ["N", "2i", 0.1435, 0.4184, 0.5433], ["N", "2i", 0.1648, 0.2621, -0.0012], ["N", "2i", 0.2101, 0.0248, 0.1294], ["N", "2i", 0.303, 0.3957, 0.0886], ["N", "2i", 0.3503, 0.5394, 0.0532], ["N", "2i", 0.3637, 0.0926, 0.1227], ["N", "2i", 0.4897, 0.842, 0.8842], ["H", "2i", 0.0367, 0.4028, 0.324], ["H", "2i", 0.1996, 0.7487, 0.7032], ["H", "2i", 0.2437, 0.5779, 0.8904], ["H", "2i", 0.2585, 0.9279, 0.5306], ["H", "2i", 0.3258, 0.2981, 0.4499], ["H", "2i", 0.4027, 0.2971, 0.8063], ["H", "2i", 0.4464, 0.048, 0.3706], ["H", "2i", 0.4488, 0.6586, 0.4892], ["H", "2i", 0.4442, 0.2009, 0.9169], ["H", "2i", 0.47, 0.3167, 0.3537]], "relaxed_in": "r²SCAN+rVV10", "starting_structure": "a measured one from the Crystallography Open Database"}, "values": {"sites": {"Co1": {"Vzz_1e21_V_per_m2": -13.9, "asymmetry": 0.26, "Vzz_axis": "at 89° to its shortest bond (to N)", "isotope": "59Co", "quadrupole_coupling_size_MHz": 141, "highest_NQR_line_MHz": 30.0}, "Co2": {"Vzz_1e21_V_per_m2": 11.3, "asymmetry": 0.62, "Vzz_axis": "at 39° to its shortest bond (to O)", "isotope": "59Co", "quadrupole_coupling_size_MHz": 115, "highest_NQR_line_MHz": 23.6}, "C1": {"Vzz_1e21_V_per_m2": 3.4, "asymmetry": 0.22}, "C2": {"Vzz_1e21_V_per_m2": 4.01, "asymmetry": 0.21}, "C3": {"Vzz_1e21_V_per_m2": -3.04, "asymmetry": 0.47}, "C4": {"Vzz_1e21_V_per_m2": -2.77, "asymmetry": 0.37}, "C5": {"Vzz_1e21_V_per_m2": 3.56, "asymmetry": 0.13}, "C6": {"Vzz_1e21_V_per_m2": 4.31, "asymmetry": 0.11}, "C7": {"Vzz_1e21_V_per_m2": 4.13, "asymmetry": 0.19}, "O1": {"Vzz_1e21_V_per_m2": -11.8, "asymmetry": 0.7, "isotope": "17O", "quadrupole_coupling_size_MHz": 7.33, "highest_NQR_line_MHz": 2.04}, "O2": {"Vzz_1e21_V_per_m2": -11.6, "asymmetry": 0.76, "isotope": "17O", "quadrupole_coupling_size_MHz": 7.16, "highest_NQR_line_MHz": 1.97}, "O3": {"Vzz_1e21_V_per_m2": -11.7, "asymmetry": 0.67, "isotope": "17O", "quadrupole_coupling_size_MHz": 7.27, "highest_NQR_line_MHz": 2.03}, "O4": {"Vzz_1e21_V_per_m2": 14.8, "asymmetry": 0.96, "isotope": "17O", "quadrupole_coupling_size_MHz": 9.13, "highest_NQR_line_MHz": 2.43}, "O5": {"Vzz_1e21_V_per_m2": -11.5, "asymmetry": 0.67, "isotope": "17O", "quadrupole_coupling_size_MHz": 7.13, "highest_NQR_line_MHz": 1.99}, "N1": {"Vzz_1e21_V_per_m2": -4.92, "asymmetry": 0.77, "isotope": "14N", "quadrupole_coupling_size_MHz": 2.43, "highest_NQR_line_MHz": 2.29}, "N2": {"Vzz_1e21_V_per_m2": -7.08, "asymmetry": 0.65, "isotope": "14N", "quadrupole_coupling_size_MHz": 3.5, "highest_NQR_line_MHz": 3.2}, "N3": {"Vzz_1e21_V_per_m2": -7.19, "asymmetry": 0.72, "isotope": "14N", "quadrupole_coupling_size_MHz": 3.55, "highest_NQR_line_MHz": 3.31}, "N4": {"Vzz_1e21_V_per_m2": -9.41, "asymmetry": 0.44, "isotope": "14N", "quadrupole_coupling_size_MHz": 4.65, "highest_NQR_line_MHz": 4.0}, "N5": {"Vzz_1e21_V_per_m2": -9.03, "asymmetry": 0.67, "isotope": "14N", "quadrupole_coupling_size_MHz": 4.46, "highest_NQR_line_MHz": 4.1}, "N6": {"Vzz_1e21_V_per_m2": -7.73, "asymmetry": 0.7, "isotope": "14N", "quadrupole_coupling_size_MHz": 3.82, "highest_NQR_line_MHz": 3.53}, "N7": {"Vzz_1e21_V_per_m2": 7.0, "asymmetry": 0.16, "isotope": "14N", "quadrupole_coupling_size_MHz": 3.46, "highest_NQR_line_MHz": 2.73}, "N8": {"Vzz_1e21_V_per_m2": -8.8, "asymmetry": 0.68, "isotope": "14N", "quadrupole_coupling_size_MHz": 4.35, "highest_NQR_line_MHz": 4.0}, "N9": {"Vzz_1e21_V_per_m2": -4.98, "asymmetry": 0.78, "isotope": "14N", "quadrupole_coupling_size_MHz": 2.46, "highest_NQR_line_MHz": 2.32}, "N10": {"Vzz_1e21_V_per_m2": -0.76, "asymmetry": 0.17, "isotope": "14N", "quadrupole_coupling_size_MHz": 0.375, "highest_NQR_line_MHz": 0.297}, "N11": {"Vzz_1e21_V_per_m2": -1.77, "asymmetry": 0.13, "isotope": "14N", "quadrupole_coupling_size_MHz": 0.874, "highest_NQR_line_MHz": 0.684}, "H1": {"Vzz_1e21_V_per_m2": 2.71, "asymmetry": 0.08, "isotope": "2H", "quadrupole_coupling_size_MHz": 0.188, "highest_NQR_line_MHz": 0.144}, "H2": {"Vzz_1e21_V_per_m2": 2.65, "asymmetry": 0.09, "isotope": "2H", "quadrupole_coupling_size_MHz": 0.183, "highest_NQR_line_MHz": 0.141}, "H3": {"Vzz_1e21_V_per_m2": 2.77, "asymmetry": 0.07, "isotope": "2H", "quadrupole_coupling_size_MHz": 0.192, "highest_NQR_line_MHz": 0.147}, "H4": {"Vzz_1e21_V_per_m2": 2.73, "asymmetry": 0.03, "isotope": "2H", "quadrupole_coupling_size_MHz": 0.189, "highest_NQR_line_MHz": 0.143}, "H5": {"Vzz_1e21_V_per_m2": 2.79, "asymmetry": 0.08, "isotope": "2H", "quadrupole_coupling_size_MHz": 0.193, "highest_NQR_line_MHz": 0.148}, "H6": {"Vzz_1e21_V_per_m2": 2.68, "asymmetry": 0.08, "isotope": "2H", "quadrupole_coupling_size_MHz": 0.186, "highest_NQR_line_MHz": 0.143}, "H7": {"Vzz_1e21_V_per_m2": 2.55, "asymmetry": 0.19, "isotope": "2H", "quadrupole_coupling_size_MHz": 0.176, "highest_NQR_line_MHz": 0.141}, "H8": {"Vzz_1e21_V_per_m2": 2.75, "asymmetry": 0.09, "isotope": "2H", "quadrupole_coupling_size_MHz": 0.19, "highest_NQR_line_MHz": 0.147}, "H9": {"Vzz_1e21_V_per_m2": 2.61, "asymmetry": 0.08, "isotope": "2H", "quadrupole_coupling_size_MHz": 0.181, "highest_NQR_line_MHz": 0.139}, "H10": {"Vzz_1e21_V_per_m2": 2.7, "asymmetry": 0.1, "isotope": "2H", "quadrupole_coupling_size_MHz": 0.186, "highest_NQR_line_MHz": 0.144}}}, "ground_state": {"method": "r²SCAN+rVV10", "program": "dft", "energy_above_hull_meV_per_atom": 296, "magnetic_order": "ferromagnetic", "kind_of_order_is_decided_in_this_method": false}, "notes_on_the_results": {"notes": ["By Löwdin's projections, Co1's d orbitals hold 7.29 electrons, and dxy + dx²−y² − (dxz + dyz)/2 − dz² is −0.56, with z along the axis of Vzz; Co2's d orbitals hold 7.27 electrons, and dxy + dx²−y² − (dxz + dyz)/2 − dz² is +0.43, with z along the axis of Vzz. These counts move charge from anions to cations, so they compare only between sites with like neighbours, and to about 0.03 electron. A positive imbalance makes Vzz more positive, but uneven p orbitals, which aren't counted, often outweigh it.", "Where the asymmetry is near 1, Vzz's sign and axis say little.", "The remaining notes are on the crystal's structure and ground state.", "The magnetic order is undecided, since the lowest states are too close to rank with confidence."]}, "run_times": {"this_property": ["r²SCAN+rVV10 single point with electric field gradients (69 atoms, 64 k-points, spin-polarised): 4.3 min on 16 vCPUs (AMD EPYC).", "r²SCAN+rVV10 single point (69 atoms, 64 k-points, spin-polarised): 5.0 min on 16 vCPUs (AMD EPYC).", "Together these used 2.5 vCPU-hours."]}}